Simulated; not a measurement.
{"formula": "ZnSb2O6", "space_group": "P4_2/mnm", "property": "relaxed structure and ground state", "method": {"name": "r²SCAN", "program": "VASP 6.6.1", "in_general": "The crystal is relaxed with density functional theory in VASP, a plane-wave PAW code, using r²SCAN, a meta-GGA functional, with spin. DFT starts from a learned potential's guess (PET-MAD or PET-OMat) where that lies near the starting structure, and from the starting structure too where the guess goes far. A few collinear magnetic orders are tried wherever a moment survives, and the relaxation keeps the starting symmetry unless such an order lowers it. All this is at 0 K, for perfectly ordered crystals, without zero-point energy, spin–orbit coupling, a Hubbard U or long-range dispersion forces. VASP gives the energies, forces and stresses, and our own optimiser moves the atoms and the cell, with the stress corrected for the finite cutoff."}, "values": {"volume_Å3_per_atom": 11.36, "density_g_per_cm3": 6.58, "formation_energy_eV_per_atom": -1.594, "cohesive_energy_eV_per_atom": 4.19, "band_gap_eV": 1.6, "least_direct_gap_eV": 1.6, "magnetic_order": "none"}, "structure": {"cell": {"a": 4.688, "c": 9.306}, "sites": [["Zn", "2a", 0, 0, 0], ["Sb", "4e", 0, 0, 0.3322], ["O", "4f", 0.3111, 0.3111, 0], ["O", "8j", 0.3008, 0.3008, 0.3268]], "relaxed_in": "r²SCAN", "starting_structure": "a measured one from the Crystallography Open Database", "before_relaxation": {"space_group": "P4_2/mnm", "cell": {"a": 4.664, "c": 9.263}, "sites": [["Zn", "2a", 0, 0, 0], ["Sb", "4e", 0, 0, 0.3322], ["O", "4f", 0.315, 0.315, 0], ["O", "8j", 0.304, 0.304, 0.325]]}}, "measured": ["Measured at an unlisted temperature: a = 4.664 Å and c = 9.263 Å (Ercit et al., The Canadian Mineralogist, 2002; COD 9004697). The relaxed volume is 1.5% larger. In the measured cell, the relaxed fractional coordinates put every atom within 0.03 Å of its measured place."], "notes_on_the_results": {"notes": ["Relaxed ZnSb₂O₆: space group P4_2/mnm, 18 atoms in the primitive cell, 11.36 Å³ per atom, 6.58 g/cm³", "Neighbours: Zn has 6 O (2 at 2.06 and 4 at 2.08 Å) [ZnO₆ octahedron, angles 79 to 101°]. Sb has 6 O (2 at 1.98, 2 at 1.99 and 2 at 2.00 Å) [SbO₆ octahedron, angles 77 to 100°]. O1 has 2 Sb at 2.00 Å and 1 Zn at 2.06 Å. O2 has 2 Sb at 1.98 and 1.99 Å and 1 Zn at 2.08 Å. The shortest Zn–Sb distance is 3.09 Å and Sb–Sb 3.12 Å.", "Formation energy: −1.594 eV per atom, from hcp Zn (space group P6_3/mmc), rhombohedral Sb (space group R-3m) and O₂ molecules.", "Magnetism: no moments survive from a start with parallel spins.", "Band gap (r²SCAN): 1.60 eV, direct, at Γ."]}, "run_times": {"this_calculation": ["VASP, r²SCAN single point, 2 runs (18 atoms): 6.0 min (32 k-points, spin-polarised, light settings) and 6.8 min (100 k-points) on 4 vCPUs (AMD EPYC).", "The learned potential PET-OMat, finite-difference Hessian to precondition DFT's relaxation (18 atoms): 10 s on 4 vCPUs (AMD EPYC).", "VASP, r²SCAN relaxation (18 atoms, 32 k-points, 2 steps): 3.5 min on 16 vCPUs (AMD EPYC).", "VASP, r²SCAN single point with band energies (18 atoms, 75 k-points, bands at 73 k-points): 7.8 min on 16 vCPUs (AMD EPYC).", "Together these used 3.9 vCPU-hours."]}}